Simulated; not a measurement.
{"formula": "La2Al2GeS8", "space_group": "Cmc2_1", "property": "electronic permittivity and Born charges", "method": {"name": "HSE06 perturbation theory, with the ions held, on the structure from r²SCAN", "program": "dft", "known_error": "In our tests of HSE06 on 19 crystals without moments, the electronic permittivity was typically 2% from the measured one, and at worst 35% too low."}, "notes": ["The indices and the reflectance, at normal incidence, hold well below the gap and above the vibrations, and the polarisability is by Clausius and Mossotti's relation. A single permittivity is a mean over directions, and the single index and the reflectance follow from the mean electronic permittivity. The principal indices are listed lowest first, and the birefringence is their spread.", "Tensors have x along a and y in the plane of a and b, and a Born tensor is that of the atom at its site's listed position, with a row for each direction of the field. An element's sites are numbered in the structure's order.", "The structure's stability wasn't tested in HSE06.", "The remaining notes are on the crystal's structure and ground state.", "The gap in r²SCAN is typically 20 to 30% too narrow, by our tests."], "caution": "Some of these results are doubtful; see the notes after them.", "values": {"electronic_permittivity": 5.66, "refractive_index": 2.38, "principal_refractive_indices": [2.34, 2.389, 2.405], "birefringence": 0.064, "reflectance_below_the_gap": 0.166, "electronic_polarisability_Å3_per_formula_unit": 43.1, "electronic_permittivity_tensor": [[5.71, 0, 0], [0, 5.78, 0], [0, 0, 5.48]], "born_charges_e": [{"site": "La", "mean": 4.24, "tensor": [[4.39, 0.03, -0.15], [-0.07, 4.3, 0.28], [-0.29, -0.4, 4.04]]}, {"site": "Al", "mean": 2.54, "tensor": [[2.72, 0.19, 0.22], [-0.24, 2.44, -0.33], [0.14, -0.02, 2.46]]}, {"site": "Ge", "mean": 3.21, "tensor": [[3.02, 0, 0], [0, 3.2, 0.15], [0, 0.03, 3.4]]}, {"site": "S1", "mean": -2.17, "tensor": [[-2.49, 0, 0], [0, -1.95, -0.87], [0, -1.07, -2.08]]}, {"site": "S2", "mean": -2.15, "tensor": [[-2.49, 0, 0], [0, -1.55, 0.84], [0, 1.01, -2.42]]}, {"site": "S3", "mean": -1.87, "tensor": [[-2.29, 0.29, -0.1], [0.44, -1.6, -0.36], [-0.16, -0.37, -1.72]]}, {"site": "S4", "mean": -2.13, "tensor": [[-1.85, 0.07, -0.21], [0.19, -2.35, -0.34], [-0.23, -0.25, -2.17]]}, {"site": "S5", "mean": -2.23, "tensor": [[-1.99, 0.04, -0.11], [0.08, -2.64, 0.29], [-0.09, 0.04, -2.05]]}]}, "structure": {"cell": {"a": 17.71, "b": 5.822, "c": 11.518}, "sites": [["La", "8b", 0.1381, 0.0388, 0], ["Al", "8b", 0.1937, 0.4937, 0.2923], ["Ge", "4a", 0, 0.4215, 0.726], ["S", "4a", 0, 0.2035, 0.5706], ["S", "4a", 0, 0.2334, 0.8921], ["S", "8b", 0.0919, 0.3101, 0.2235], ["S", "8b", 0.1902, 0.1327, 0.7423], ["S", "8b", 0.1916, 0.4642, 0.4835]], "relaxed_in": "r²SCAN", "starting_structure": "a guess, made by putting other elements into another crystal's structure, and relaxing or resizing it with learned potentials"}, "ground_state": {"method": "r²SCAN", "program": "dft", "energy_above_hull_meV_per_atom": 0, "magnetic_order": "none"}, "notes_on_the_results": {"notes": ["Those differ slightly, which adds to the error of any difference between the runs, and can by itself fail a check.", "The field's k-mesh was a little too coarse. So HSE06's response is corrected by two thirds of the change that r²SCAN shows from that mesh to a converged one, since HSE06's electronic permittivity changed by about that share in our tests. Uncorrected, the mean electronic permittivity is 5.56."]}, "run_times": {"this_property": ["HSE06 single point (26 atoms, 10 k-points): 32 s on 16 vCPUs (AMD EPYC).", "HSE06 DFPT permittivity and Born charges with their ground state (26 atoms, 10 k-points): 20 min on 32 vCPUs (AMD EPYC).", "r²SCAN DFPT permittivity and Born charges with their ground state (26 atoms, 10 k-points): 1.9 min on 16 vCPUs (Intel Xeon).", "r²SCAN DFPT permittivity and Born charges with their ground state (26 atoms, 45 k-points, further k-points of its own for the field's response): 48 s on 16 vCPUs (AMD EPYC).", "Together these used 12 vCPU-hours."]}}